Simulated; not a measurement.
{"formula": "AuGe2Se2", "space_group": "C2/m", "property": "one free layer's structure and bands, and the energy to peel it off the crystal", "method": {"name": "r²SCAN+rVV10", "program": "dft", "known_error": "In our tests its exfoliation energies lay within the wide scatter of measurements for three crystals and 35% under the one measurement for a fourth, and of gapless layers only graphene has been compared, whose work function it put 0.3 eV too low."}, "notes": ["The layer's values leave out spin–orbit coupling.", "The shortest contact between the crystal's layers is Se–Se.", "The layer was relaxed with about 14 Å of vacuum between its images, keeping its symmetry, and wasn't tested for distortions or unstable vibrations. Its cell is converged to about 0.3% by its stress, with any steps made between relaxations in fixed cells.", "The space group and the ground state are the bulk crystal's, as are the sizes of the errors in the later notes, though their warnings about the method hold for the layer too."], "values": {"exfoliation_energy_meV_per_Å2": 19.1, "exfoliation_energy_meV_per_atom": 42, "layer_band_gap_eV": 0.0, "layer_states_at_fermi_level_per_eV_per_atom": 0.26, "layer_work_function_eV": 5.5, "layer_magnetic_order": "none", "layer_thickness_between_outermost_nuclei_Å": 8.31, "layer_strain_when_freed_percent": {"least": -0.5, "greatest": -0.2}, "layer_spacing_in_the_crystal_Å": 10.4, "shortest_contact_between_layers_Å": 3.65}, "structure": {"free_layer": {"layer_group_in_its_standard_setting": "p2_1/m11", "cell": {"a": 3.574, "b": 6.095, "gamma": 90.0}, "columns": ["element", "x", "y", "height_Å"], "atoms": [["Au", 0.25, 0.825, -0.455], ["Au", 0.75, 0.175, 0.455], ["Ge", 0.25, 0.0178, -2.662], ["Ge", 0.75, 0.493, -1.234], ["Ge", 0.25, 0.507, 1.234], ["Ge", 0.75, 0.9822, 2.662], ["Se", 0.75, 0.9304, -4.153], ["Se", 0.25, 0.4206, -2.943], ["Se", 0.75, 0.5794, 2.943], ["Se", 0.25, 0.0696, 4.153]], "relaxed_in": "r²SCAN+rVV10"}, "bulk_crystal": {"cell": {"a": 21.291, "b": 3.58, "c": 6.125, "beta": 102.22}, "sites": [["Au", "4i", 0.2292, 0, 0.3091], ["Ge", "4i", 0.1236, 0, 0.4272], ["Ge", "4i", 0.3097, 0, 0.0489], ["Se", "4i", 0.108, 0, 0.8153], ["Se", "4i", 0.4467, 0, 0.7243]], "relaxed_in": "r²SCAN+rVV10", "starting_structure": "a calculated one from the Alexandria database"}}, "ground_state": {"method": "r²SCAN+rVV10", "program": "dft", "energy_above_hull_meV_per_atom": 65, "magnetic_order": "none"}, "run_times": {"this_property": ["r²SCAN+rVV10 single point, 10 runs (10 atoms): from 14 s (144 k-points, cell with vacuum) to 52 s (1,008 k-points) on 16 vCPUs (AMD EPYC), summing to 5.7 min.", "r²SCAN+rVV10 relaxation in a fixed cell, 4 runs (10 atoms, 144 k-points, cell with vacuum): from 22 s (5 steps) to 26 s (6 steps) on 16 vCPUs (AMD EPYC), summing to 99 s.", "r²SCAN+rVV10 single point with band energies (10 atoms, 144 k-points, bands at 157 k-points, cell with vacuum): 27 s on 16 vCPUs (AMD EPYC).", "Together these used 2.1 vCPU-hours."]}}